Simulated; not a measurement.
{"property": "adsorption energy", "adsorbate": "HfBr4", "adsorbate_name": "hafnium tetrabromide", "adsorbate_formula": "Br4Hf", "surface": "α-cristobalite SiO₂(101) with 4.9 single silanols per nm²", "series": ["Adsorption of compounds of Hf on α-cristobalite SiO₂(101) with 4.9 single silanols per nm², changing the ligands", "Adsorption of the compounds MBr4 on α-cristobalite SiO₂(101) with 4.9 single silanols per nm², changing the central atom M", "Adsorption of HfBr4 on hydroxylated crystalline oxides, changing the oxide", "Adsorption of HfBr4 on the metals, nitrides and oxides that meet in selective deposition, changing the surface"], "definition": "The energy of the slab with one adsorbate, less those of the relaxed clean slab and the free adsorbate, so that a negative one means binding. It has no zero-point, thermal or spin–orbit term.", "method": "Plane-wave PAW DFT, with a dipole correction and Gaussian smearing of 0.01 eV, extrapolated to none. r²SCAN+rVV10 relaxed the slabs at a cutoff of 570 eV with the Γ point. rev-vdW-DF2, RPBE-D3, HSE06-D3 and ωB97M-V are self-consistent single points on those structures, at 510 eV (570 for ωB97M-V). D3 is the dftd3 library's, with zero damping for RPBE and Becke–Johnson damping for HSE06. The free adsorbate is in a box, at Γ. The DFT code's cutoffs are the middle of a smooth edge, and its single points have its search for lower electronic states. The slab's runs have no spin, and that with the adsorbate was tested for a magnetic state.", "slab": "The slab was cut from the bulk crystal, with two sheets of tetrahedra. Its lowest layers are held at the bulk's places, and their cut bonds are capped with H. Its top was annealed with the learned potential PET-MAD-S 1.6, and r²SCAN+rVV10 then chose among several forms. Its cell has 64 O, 32 Si and 16 H, and one adsorbate on one side, which is 0.61 per nm².", "search": "The learned potential PET-MAD with D3 and another learned potential proposed poses from 208 starts and 48 further moves. DFT took a few steps in 10 trials, and went on to relax 4. The search was for the whole molecule, and didn't look for its reactions, whose products may lie much lower. Starts were put in contact, so a barrier may lie between the gas and a structure here.", "known_errors": "Against 14 measured energies of small molecules on hydroxylated silica, r²SCAN+rVV10 failed our check. It missed them by 0.51 eV on average (95% of their mean), mostly binding too strongly, and changes between like cases by 0.30 eV (326%). The other methods' errors in the energies were 83% in rev-vdW-DF2, 78% in RPBE-D3, 101% in HSE06-D3 and 93% in ωB97M-V. All but one of those cases set a powder against the best site of a small patch of glass, which has deep hollows and strained Si. They leave out additions across a Si–O bond, by a rule made after the first results. On quartz, the one crystal, r²SCAN+rVV10's error was 5%. None of those adsorbates had Br or Hf. In 76 adsorptions of molecules on silicon and, less often, its oxide and nitride, mostly weak ones, the mean differences from our values corrected to CCSD(T) were 8% (0.05 eV) for r²SCAN+rVV10, 10% for rev-vdW-DF2, 12% for ωB97M-V, 15% for RPBE-D3 and 17% for HSE06-D3. In 70 random cases, two searches that were at least as thorough as this one differed by over 0.05 eV in five (by up to 1.2 eV, or about 50%), and in a sixth only one of them found a minimum with the molecule whole. So a lower structure is missed in a few per cent or more. In 25 cases, 1.3 to 2 times the area moved the energy by 0.02 eV on average (1%), and 0.19 at most. In 27 cases on nine crystalline faces, a slab half as thick again moved it by 0.01 eV on average (1%) and 0.08 at most, but on rutile TiO₂(110) the thickness moved it by up to 0.3 eV (12%).", "adsorption_energy_eV": {"r²SCAN+rVV10": -1.11, "rev-vdW-DF2": -0.84, "RPBE-D3": -0.67, "HSE06-D3": -1.22, "ωB97M-V": -1.2}, "agreement": "The 5 functionals agree on the sign. They span 0.55 eV, or 50% of r²SCAN+rVV10's value.", "log10_of_the_desorption_rate_per_s": {"about": "Only an estimate, which takes the binding energy for the barrier. Its prefactor of 1e16 per second is assumed, and could be off by two or three powers of ten. Each 0.1 eV of error in the energy is about another, and r²SCAN+rVV10 mostly binds too strongly, so the true rate is probably higher, and may lie outside the range. A reaction may come first.", "150 °C": {"r²SCAN+rVV10": 3, "range_over_the_functionals": [1, 8]}, "300 °C": {"r²SCAN+rVV10": 6, "range_over_the_functionals": [5, 10]}}, "in_r²SCAN+rVV10": {"geometry": {"about": "A bond here is a distance within 0.4 Å of the sum of two covalent radii, or 0.3 Å with H.", "binding": "Its Hf is bonded to 2 O of the surface. It accepts 3 hydrogen bonds.", "bonds_to_the_surface": {"adsorbate Hf (which had bonds to 4 Br) to surface O (which had bonds to 1 H and 1 Si)": {"ang": [2.26, 2.47], "bond_index_ICOBI": [0.37, 0.22]}}, "hydrogen_bonds_ang": [{"surface O–H···Br": 2.27}, {"surface O–H···Br": 2.34}, {"surface O–H···Br": 2.49}], "height_of_its_lowest_Br_over_the_outermost_O_ang": 1.21, "its_most_changed_bonds_free_and_adsorbed_ang": {"Br–Hf": [[2.446, 2.587], [2.446, 2.574], [2.446, 2.52], [2.446, 2.457]]}, "largest_move_in_the_slab_but_for_H_ang": {"O": 0.36}, "shortest_distance_to_its_periodic_images_ang": 8.26}, "parts_of_the_energy_eV": {"straining_the_slab": 0.73, "straining_the_adsorbate": 1.35, "joining_the_two_in_those_shapes": -3.19}, "rVV10's_term_within_the_whole_eV": -0.44, "bader_charges_e": {"net_on_the_adsorbate's_atoms": 0.03, "at_its_closest_bonds_before_and_after": {"adsorbate Hf (which had bonds to 4 Br)": [2.22, 2.39], "surface O (which had bonds to 1 H and 1 Si)": [-1.45, -1.47]}}, "dipole_of_the_free_adsorbate_debye": 0.0, "shift_of_the_vacuum_level_on_adsorption_eV": 0.67, "vibrations": {"about": "Harmonic and unscaled. The slab is fixed but for atoms bonded to the adsorbate (unless 6.5 or more times as heavy as their partner), so some modes are partly the slab's. The zero-point change is with all of it fixed. The adsorbed list has only modes with over 12% of their kinetic energy on the adsorbate, so it may lack the Hf–O stretching against the surface, in which mostly the slab's lighter atom moves. Modes against the surface are rough, and those under 100 cm⁻¹ aren't listed.", "free_per_cm": [277, 275, 275, 234], "adsorbed_per_cm": [253, 231, 214, 184, 112, 105, 100], "change_of_zero_point_energy_on_adsorption_eV": 0.02}, "other_relaxed_structures": [{"binding": "Its Hf is bonded to 2 O of the surface. It accepts 2 hydrogen bonds.", "closest_bonds": ["adsorbate Hf (which had bonds to 4 Br) to surface O (which had bonds to 1 H and 1 Si), 2.29 Å", "adsorbate Hf (which had bonds to 4 Br) to surface O (which had bonds to 2 Si), 2.54 Å"], "energy_from_the_same_zero_eV": -1.1}, {"binding": "Its Hf is bonded to 1 O of the surface. It accepts 2 hydrogen bonds.", "closest_bonds": ["adsorbate Hf (which had bonds to 4 Br) to surface O (which had bonds to 1 H and 1 Si), 2.30 Å"], "energy_from_the_same_zero_eV": -1.02}], "structure": {"about": "In Å, from the slab's nearest atom, with z along the outward normal.", "cell_ang": [[12.857, 0.0, 0.0], [-2.052, 12.692, 0.0], [0.0, 0.0, 29.0]], "adsorbate": ["Hf -1.50 0.20 1.67", "Br 0.03 -0.05 3.58", "Br -3.71 0.75 2.76", "Br -0.90 2.68 1.34", "Br -1.92 -2.35 1.57"], "nearest_atoms_of_the_slab": ["O 0.00 0.00 0.00", "H -0.14 -3.04 0.35", "H -3.09 3.27 0.75", "O -3.09 0.09 -0.22", "H -3.87 0.31 0.32", "H 0.27 -0.94 -0.12", "O 0.46 -2.86 -0.39", "O -0.91 1.80 -1.71", "O -3.79 3.61 0.18", "Si 0.39 0.93 -1.37", "O -2.58 -1.97 -1.82", "O 1.67 1.88 -1.22", "O -2.09 5.22 -1.20", "O -3.73 -4.33 -1.22"]}}, "orbital_levels_from_the_vacuum_eV": {"about": "A thin slab's edges differ from a thick crystal's, and may be those of either face. An empty level within 1.2 eV of the vacuum is left out.", "r²SCAN+rVV10": {"clean_slab_over_the_whole_zone": {"highest_filled": -8.31, "lowest_empty": -1.59}, "free_adsorbate": {"highest_filled": -7.93, "lowest_empty": -2.91}, "with_the_adsorbate_on_the_mesh": {"highest_filled": -7.44, "lowest_empty": -3.32, "shares_of_those_on_the_adsorbate": [0.95, 0.9]}}, "HSE06": {"clean_slab_over_the_whole_zone": {"highest_filled": -9.17, "lowest_empty": -1.4}, "free_adsorbate": {"highest_filled": -8.45, "lowest_empty": -2.64}, "with_the_adsorbate_on_the_mesh": {"highest_filled": -7.94, "lowest_empty": -3.01, "shares_of_those_on_the_adsorbate": [0.96, 0.9]}}}, "runs_below": "They are those on the slab with its adsorbate, and any that ran out of memory. The references' had like inputs, and are left out with their warnings. The first steps were stopped after six on purpose, which the DFT code can call a failure.", "run_times": ["relaxations with a learned potential, and not DFT (117 atoms): 33 s on one shared H100.", "search for poses with the learned potential PET-MAD-S 1.6.0 and D3 (117 atoms): 895 s on 16 vCPUs (Intel Xeon).", "r²SCAN+rVV10 first steps from several poses in the DFT code, 3 runs (117 atoms): 246 to 479 s each on 8 vCPUs (AMD EPYC).", "r²SCAN+rVV10 relaxation, 4 runs (117 atoms): 85 to 233 s each on 8 vCPUs (AMD EPYC).", "r²SCAN+rVV10 forces at displaced structures, for vibrations, in the DFT code (117 atoms): 1,664 s on 8 vCPUs (AMD EPYC).", "r²SCAN+rVV10 single point, 3 runs (117 atoms): 178 to 277 s each on 8 vCPUs (AMD EPYC).", "rev-vdW-DF2 and RPBE single points (117 atoms): 54 s on 8 vCPUs (AMD EPYC).", "HSE06 single point (117 atoms): 17 s on one H200.", "ωB97M-V single point (117 atoms): 33 s on one H200."]}